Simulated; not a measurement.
{"formula": "DyOF", "space_group": "R-3m", "property": "point defect", "of": {"defect": "F vacancy"}, "method": {"name": "HSE06 supercell at one k-point, with the atoms held where r²SCAN left them after a search in PBEsol, and corrected for its size", "program": "VASP 6.6.1, with our DFT code for the band gap and the permittivities, and pydefect 0.10.1 for the correction", "known_error": "Seven anion vacancies' levels were 0.5 eV from measured ones on average."}, "notes": ["Charges from +1 to −3 were calculated, in a supercell of 66 atoms whose images lie 10.0 Å apart. There, at one mean-value k-point, away from Γ, VASP relaxed ten defect structures with PBEsol, and then, with r²SCAN, the best at each charge that the defect held. A relaxation stops, often at its first step in the second functional, once it is predicted to gain under 4 meV more in the first or 8 meV in the second, and that gain is counted. One that runs out of steps may have up to 50 meV left. The size correction (after Kumagai and Oba) uses a static permittivity of 11.8 to 12.5 by axis.", "The remaining notes are on the crystal's structure and ground state.", "Dy is calculated as trivalent, with its 4f electrons held in the core, so their moment and levels are left out. Its PAW file is pslibrary's, regenerated with an added f projector that was set by agreement with VASP.", "The gap in r²SCAN is usually too narrow, but the 4f levels that are left out, above all Pr's and Tb's, can really lie inside a wide gap, and make the real one narrower still."], "caution": "Some of these results are doubtful; see the notes after them.", "structure": {"cell": {"a": 3.789, "c": 18.845}, "sites": [["Dy", "6c", 0, 0, 0.2417], ["O", "6c", 0, 0, 0.1213], ["F", "6c", 0, 0, 0.3696]], "relaxed_in": "r²SCAN", "starting_structure": "a calculated one from the Materials Project"}, "values": {"host_band_gap_eV": 6.66, "stable_charges": [1, 0, -1], "further_charges_may_be_stable": true, "transition_levels": [{"charges": "+1/0", "above_valence_band_eV": 5.21, "below_conduction_band_eV": 1.46}, {"charges": "0/-1", "above_valence_band_eV": 5.68, "below_conduction_band_eV": 0.98}]}, "ground_state": {"method": "r²SCAN", "program": "our DFT code", "energy_above_hull_meV_per_atom": 0, "magnetic_order_without_4f_moments": "none"}, "notes_on_the_results": {"notes": ["VASP then ran HSE06 on five of the defect's structures and on the perfect cell, with the atoms held. Those are the states that were stable in r²SCAN or might become so, and the hybrid hasn't tested any other charge. The valence-band top is the perfect cell's highest level, moved by r²SCAN's step from its k-point to the true top, and the gap of 6.7 eV is HSE06's by our DFT code. The 4f electrons of Dy are held in the core, so any band edge, level or trapping that they would bring is left out.", "The study in r²SCAN has these doubts. A charge more negative than −1 would be unusual for this defect, and isn't counted. With the Fermi level at the valence-band top, O on F's site and a distant vacancy of O together cost 1.5 eV less, so there this vacancy may turn into such a pair. Whether a charge more negative than −1 is stable isn't known, since that turns on an energy that this method can't give. The hybrid ran only on its structures, so a level beside a charge of −2 isn't settled here either.", "As the Fermi level rises through the gap, the defect's charge seems to go from +1 to 0, then −1, then −2, then −3. (+1/0) lies 5.21 eV above the valence-band top and 1.46 eV below the conduction-band bottom. (0/−1) lies 5.68 eV above the valence-band top and 0.98 eV below the conduction-band bottom. (−1/−2) isn't settled, and came out 6.30 eV above the valence-band top and 0.36 eV below the conduction-band bottom. (−2/−3) isn't settled, and came out 6.45 eV above the valence-band top and 0.21 eV below the conduction-band bottom.", "Counting from the valence-band top, the study from r²SCAN's energies, in the same gap, has (+1/0) at 5.10 eV; (0/−1) at 5.66 eV; (−1/−2) at 6.27 eV; (−2/−3) at 6.43 eV. Not all of that study's levels are settled.", "At a charge of +1, its 4 nearest Dy (at first 2.42 Å away) move about 0.1 Å outwards, its 3 nearest F (at first 2.58 Å away) move about 0.3 Å inwards, and its 3 nearest O (at first 2.71 Å away) move about 0.1 Å inwards. At a charge of 0, with one unpaired electron and 75% of the atoms' spin on four Dy, its 4 nearest Dy (at first 2.42 Å away) move by under 0.05 Å on average, its 3 nearest F (at first 2.58 Å away) move about 0.05 Å inwards, and its 3 nearest O (at first 2.71 Å away) move by under 0.05 Å on average. At a charge of −1, its 4 nearest Dy (at first 2.42 Å away) move about 0.1 Å inwards, its 3 nearest F (at first 2.58 Å away) move about 0.05 Å outwards, and its 3 nearest O (at first 2.71 Å away) move about 0.05 Å outwards. At a charge of −2, with one unpaired electron and 70% of the atoms' spin on six Dy, its 4 nearest Dy (at first 2.42 Å away) move about 0.15 Å inwards, its 3 nearest F (at first 2.58 Å away) move about 0.05 Å outwards, and its 3 nearest O (at first 2.71 Å away) move about 0.1 Å outwards. At a charge of −3, its 4 nearest Dy (at first 2.42 Å away) move about 0.2 Å inwards, its 3 nearest F (at first 2.58 Å away) move about 0.05 Å outwards, and its 3 nearest O (at first 2.71 Å away) move about 0.1 Å outwards.", "That near the conduction-band bottom, and at so high a charge, (−2/−3) may not lie in the gap at all, given the error of the correction for the cell's size. At a charge of −2 or −3 the defect has more electrons than its kind usually holds. The extra electrons may be trapped on the host's atoms beside it, and no run shows whether they would be lower if trapped far away.", "HSE06 often makes so wide a gap too narrow, by a few tenths of an eV or, in the widest, by over 2 eV, so levels may lie further from one edge or both than is given, and one just inside the true gap may be missed."]}, "run_times": {"this_property": ["Our DFT code, r²SCAN single point (6 atoms, 108 k-points): 5 s on 4 vCPUs (Intel Xeon).", "Our DFT code, HSE06 single point with band energies (6 atoms, 64 k-points, bands at 2 k-points): 18 s on 16 vCPUs (AMD EPYC).", "Our DFT code, r²SCAN single point with band energies (6 atoms, 256 k-points, bands at 4 k-points): 9 s on 4 vCPUs (AMD EPYC).", "Our DFT code, r²SCAN DFPT Γ-point phonons, permittivity and Born charges with their ground state (6 atoms, 108 k-points): 36 s on 4 vCPUs (AMD EPYC 9R45).", "pydefect, finite-size charge corrections, 15 runs: 2 to 3 s each on 4 vCPUs, summing to 33 s.", "Its runs, timed or not, include those on the perfect crystal, and the semilocal search for the defect's structures."]}}